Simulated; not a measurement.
{"material": "amorphous SiO₂/largely crystalline HfO₂ with an oxide layer of 75% Sn and 25% Ge", "family": "dipole layers between amorphous silica and largely crystalline hafnia", "design": {"dopant": "Sn", "codopant": "Ge", "share": 25}, "added_cations_1e14_per_cm2": {"Ge": 1.81, "Sn": 5.44}, "method": "Learned potentials made this structure. NEP89 quenched the two films, and PET-MAD relaxed them, and then, with every mass set to 25 u, melted the middle of the stack at 5000 K, held it at 3200 K for 4.5 ps, cooled it to 1400 K in 9 ps and then to 100 K, and relaxed it. r²SCAN at 500 eV (PAW, Γ point, dipole correction) then relaxed it for up to 12 steps, towards 0.12 eV/Å. Atoms tagged 0 stayed where the potentials put them, and those tagged 2 moved as one body. The undoped stacks' and crystalline oxides' values were calculated beforehand in the DFT code, with the same PAW files. A threshold shift is the vacuum step of a blank, which is the same stack with a layer of HfO₂, less this stack's.", "check_against_measurements": "This method missed its check: for six elements, differences between mean shifts were 0.32 V off, where 0.25 was allowed and predicting no change gives 0.44. That supports a large change's direction, and not its size. The other quantities are unchecked. No measured shift was compared for Ge. No measured shift was compared for Sn.", "limits": "There is no silicon channel, gate metal or fixed charge, and the layer was put at the interface by hand. The potentials have no explicit long-range electrostatics. PET-MAD's energies favour large dipoles more than r²SCAN's do, so it probably exaggerates differences between layers. The slab's free faces can set its gap. The melt's height is fixed by an assumed volume for each oxide, which the added thickness mostly repeats.", "note": "This is one small glass. Its step scatters from glass to glass by 0.6 to 1.2 V, depending on the layer, so only the mean of many is a prediction. A state's shares are as the DFT code divides it among the atoms, and another division would give other shares.", "zero_of_the_shifts": "The blank only adds HfO₂ to HfO₂, which should shift nothing, yet its vacuum step lies 0.26 ± 0.05 V from that of the stack with no layer, for an unknown cause. So the zero of these shifts is unsure by about that much, and those from the blank were mostly more negative than the measured ones.", "threshold_shift_of_all_cells_V": {"mean": 0.03, "standard_error": 0.074, "cells": 123, "mean_from_the_stack_with_no_layer": 0.295}, "r2SCAN": {"vacuum_step_hafnia_less_silica_eV": -1.378, "slab_gap_eV": 2.626, "highest_filled_state_shares": {"O": 0.95, "Si": 0.0, "Hf": 0.04, "Sn": 0.0, "Ge": 0.0}, "lowest_empty_state_shares": {"O": 0.58, "Si": 0.02, "Hf": 0.05, "Sn": 0.34, "Ge": 0.01}, "threshold_shift_V": -0.55, "largest_force_left_eV_per_angstrom": 0.102, "dopants": {"Ge": {"effective_coordination_number": 4.35, "oxygen_bond_angstrom": 1.785, "share_of_its_oxygens_on_Si": 0.25, "share_of_its_oxygens_on_Hf": 0.25}, "Sn": {"effective_coordination_number": 4.82, "oxygen_bond_angstrom": 2.026, "share_of_its_oxygens_on_Si": 0.33, "share_of_its_oxygens_on_Hf": 0.54}}, "Si_O_Si_bridges": 42, "oxygens_on_one_Si": 12, "O_O_bonds": 0}, "structure_from_the_learned_potentials": {"cell_angstrom": [10.5, 10.5, 29.0], "elements": "O O O O Si O O Si Si Si O O Si O O O O Si Si O O O O O Si Si O Si O O O O O Si Si Si O Si Si Si Si O O O O O O Si O O O O O O O O O O Si Si Si O O Si O O Si O O O Si O O O O O Hf O O Hf O O O O Hf O O O O O O O Hf O Hf O Hf O O Hf O O Hf Hf Hf Hf O Hf Hf O O Hf O O Hf O O O O O O Hf Hf O Hf O O O O O Hf Hf Hf O O Hf O Hf O O Hf O O O O O O O O O Sn O O O O O Sn Ge O Sn O Ge Sn Sn O Sn O O", "tags": "101101000001100010010001011001010111111110001101100101011110111010010001211112222122122111112211122211121112211212122121211121121212222212211222111111111111111111111111", "positions_angstrom": [[2.61, 6.452, 10.142], [8.428, 9.501, 7.236], [1.374, 2.603, 9.284], [2.841, 3.023, 14.088], [6.46, 1.243, 5.76], [2.302, 2.242, 11.655], [7.334, 5.438, 5.477], [0.918, 10.482, 6.274], [5.293, 10.36, 8.004], [8.407, 6.592, 5.935], [3.147, 2.494, 5.843], [8.957, 4.593, 12.283], [6.381, 7.942, 10.979], [2.041, 4.934, 5.813], [6.105, 4.55, 7.726], [6.341, 0.931, 7.352], [5.289, 0.105, 9.581], [0.314, 2.493, 8.086], [7.405, 8.448, 7.932], [1.6, 0.099, 9.969], [0.814, 1.424, 6.996], [8.409, 8.034, 5.104], [5.873, 8.886, 7.543], [4.907, 5.197, 9.925], [0.693, 5.272, 6.681], [6.116, 0.151, 12.667], [5.596, 1.41, 11.782], [3.574, 0.929, 5.888], [9.287, 2.164, 8.48], [5.288, 2.716, 9.466], [3.861, 0.274, 7.364], [1.437, 7.596, 15.348], [2.281, 0.068, 5.376], [0.615, 9.58, 9.104], [2.45, 3.591, 12.631], [10.404, 5.306, 11.992], [7.184, 9.075, 15.115], [1.128, 6.553, 9.503], [9.106, 1.19, 9.792], [4.658, 0.086, 15.219], [5.726, 5.022, 15.478], [7.872, 6.982, 7.427], [10.147, 10.115, 5.325], [5.003, 0.852, 5.09], [6.411, 9.334, 11.801], [0.657, 8.089, 9.686], [0.218, 3.897, 7.345], [5.946, 1.46, 10.214], [3.116, 0.615, 15.493], [9.927, 5.966, 5.91], [1.153, 6.205, 7.908], [4.861, 7.283, 11.231], [7.592, 0.254, 5.099], [5.824, 8.18, 19.849], [3.555, 4.084, 7.853], [7.564, 1.32, 10.176], [0.979, 4.267, 12.591], [7.395, 6.888, 11.642], [1.289, 1.61, 10.569], [6.264, 4.364, 6.095], [3.914, 5.954, 10.935], [9.622, 10.194, 9.39], [0.045, 6.732, 12.765], [4.898, 4.13, 8.767], [10.18, 1.63, 10.967], [6.743, 2.852, 5.645], [3.355, 4.049, 6.228], [0.153, 5.593, 10.398], [0.94, 9.397, 7.478], [4.732, 4.597, 5.539], [8.635, 9.6, 5.627], [7.127, 8.27, 9.551], [4.589, 9.574, 22.095], [0.541, 7.841, 19.988], [4.466, 9.181, 16.004], [8.66, 4.037, 20.284], [9.798, 4.396, 18.709], [7.358, 0.828, 23.855], [2.06, 9.572, 21.889], [0.818, 2.574, 23.477], [7.357, 7.83, 23.866], [9.843, 9.538, 14.134], [7.357, 4.323, 23.861], [4.914, 4.328, 23.903], [4.557, 0.938, 18.721], [4.914, 7.822, 23.906], [4.593, 2.576, 22.09], [8.375, 7.95, 20.181], [8.429, 0.928, 20.288], [9.309, 7.737, 16.355], [0.456, 6.151, 18.028], [5.602, 1.247, 15.787], [6.062, 2.575, 23.484], [9.836, 9.574, 22.098], [4.548, 4.326, 18.503], [3.103, 7.794, 20.195], [7.187, 2.589, 19.87], [4.915, 0.827, 23.906], [7.308, 6.083, 21.906], [6.061, 9.574, 23.487], [8.604, 1.013, 15.932], [2.751, 5.247, 18.304], [2.262, 9.354, 16.472], [0.812, 6.075, 23.48], [1.858, 2.611, 19.729], [1.854, 9.478, 19.753], [0.767, 4.419, 20.089], [3.474, 7.825, 22.375], [6.057, 6.076, 23.487], [3.422, 3.999, 20.227], [3.146, 2.439, 17.932], [8.721, 7.826, 22.388], [5.988, 6.617, 15.782], [7.307, 9.576, 21.902], [6.875, 6.381, 19.722], [4.591, 6.077, 22.087], [10.17, 4.328, 23.908], [7.108, 7.894, 17.68], [2.111, 7.828, 23.853], [5.902, 0.958, 20.195], [9.837, 6.078, 22.094], [1.799, 6.226, 19.823], [7.231, 9.763, 19.727], [3.185, 0.899, 20.24], [3.477, 4.326, 22.372], [5.913, 10.1, 18.108], [5.275, 6.189, 18.41], [2.064, 2.577, 21.889], [6.131, 4.407, 19.881], [2.111, 4.322, 23.846], [5.002, 8.179, 17.888], [3.479, 0.825, 22.372], [8.725, 4.327, 22.386], [10.17, 0.826, 23.906], [9.84, 2.578, 22.094], [0.816, 9.572, 23.479], [8.492, 5.968, 18.528], [8.728, 0.826, 22.384], [2.11, 0.823, 23.843], [7.006, 4.128, 16.014], [9.603, 7.844, 18.447], [2.061, 6.081, 21.893], [10.168, 7.823, 23.91], [7.313, 2.581, 21.9], [1.272, 4.259, 15.96], [5.797, 2.562, 18.147], [8.856, 9.837, 18.323], [5.828, 4.873, 13.828], [0.762, 0.74, 19.592], [0.446, 2.796, 18.18], [10.136, 7.598, 14.462], [4.903, 10.321, 13.666], [8.316, 6.594, 14.514], [4.372, 4.584, 16.259], [3.455, 4.807, 12.043], [3.301, 9.809, 18.241], [7.464, 5.579, 13.031], [7.512, 7.558, 15.975], [0.838, 9.093, 17.868], [2.047, 5.956, 16.581], [0.955, 0.836, 16.469], [8.359, 10.288, 14.655], [2.2, 2.461, 15.951], [7.104, 2.244, 16.543], [7.486, 0.649, 13.411], [10.027, 0.935, 17.948], [8.446, 2.543, 18.07], [3.105, 7.536, 17.188]]}, "structure_after_r2SCAN": {"cell_angstrom": [10.5, 10.5, 29.0], "elements": "O O O O Si O O Si Si Si O O Si O O O O Si Si O O O O O Si Si O Si O O O O O Si Si Si O Si Si Si Si O O O O O O Si O O O O O O O O O O Si Si Si O O Si O O Si O O O Si O O O O O Hf O O Hf O O O O Hf O O O O O O O Hf O Hf O Hf O O Hf O O Hf Hf Hf Hf O Hf Hf O O Hf O O Hf O O O O O O Hf Hf O Hf O O O O O Hf Hf Hf O O Hf O Hf O O Hf O O O O O O O O O Sn O O O O O Sn Ge O Sn O Ge Sn Sn O Sn O O", "tags": "101101000001100010010001011001010111111110001101100101011110111010010001211112222122122111112211122211121112211212122121211121121212222212211222111111111111111111111111", "positions_angstrom": [[2.683, 6.512, 10.095], [8.428, 9.501, 7.236], [1.378, 2.62, 9.28], [3.017, 3.085, 14.045], [6.46, 1.243, 5.76], [2.338, 2.275, 11.642], [7.334, 5.438, 5.477], [0.918, 10.482, 6.274], [5.293, 10.36, 8.004], [8.407, 6.592, 5.935], [3.147, 2.494, 5.843], [9.109, 4.707, 12.388], [6.434, 7.974, 10.969], [2.041, 4.934, 5.813], [6.105, 4.55, 7.726], [6.341, 0.931, 7.352], [5.292, 0.111, 9.581], [0.314, 2.493, 8.086], [7.405, 8.448, 7.932], [1.616, 0.121, 9.964], [0.814, 1.424, 6.996], [8.409, 8.034, 5.104], [5.873, 8.886, 7.543], [4.949, 5.24, 9.884], [0.693, 5.272, 6.681], [6.219, 0.18, 12.675], [5.626, 1.401, 11.785], [3.574, 0.929, 5.888], [9.287, 2.164, 8.48], [5.282, 2.727, 9.492], [3.861, 0.274, 7.364], [1.583, 7.863, 15.354], [2.281, 0.068, 5.376], [0.633, 9.595, 9.106], [2.553, 3.631, 12.599], [10.555, 5.389, 12.057], [7.324, 9.313, 15.236], [1.182, 6.578, 9.498], [9.12, 1.194, 9.794], [4.89, 0.187, 15.306], [6.003, 5.113, 15.436], [7.872, 6.982, 7.427], [10.147, 10.115, 5.325], [5.003, 0.852, 5.09], [6.486, 9.331, 11.846], [0.694, 8.107, 9.691], [0.218, 3.897, 7.345], [5.957, 1.462, 10.213], [3.369, 0.806, 15.558], [9.927, 5.966, 5.91], [1.153, 6.205, 7.908], [4.915, 7.325, 11.22], [7.592, 0.254, 5.099], [6.066, 8.426, 19.968], [3.555, 4.084, 7.853], [7.574, 1.315, 10.17], [1.091, 4.308, 12.638], [7.459, 6.873, 11.532], [1.308, 1.634, 10.569], [6.264, 4.364, 6.095], [3.977, 6.003, 10.9], [9.638, 10.198, 9.396], [0.276, 6.812, 12.827], [4.898, 4.13, 8.767], [10.199, 1.647, 10.964], [6.743, 2.852, 5.645], [3.355, 4.049, 6.228], [0.256, 5.631, 10.451], [0.94, 9.397, 7.478], [4.732, 4.597, 5.539], [8.635, 9.6, 5.627], [7.163, 8.339, 9.548], [4.851, 9.875, 22.064], [0.818, 8.084, 19.952], [4.612, 9.303, 16.114], [8.916, 4.293, 20.253], [10.044, 4.674, 18.701], [7.62, 1.129, 23.824], [2.322, 9.873, 21.858], [1.08, 2.875, 23.446], [7.619, 8.131, 23.835], [9.986, 9.714, 14.117], [7.619, 4.624, 23.83], [5.176, 4.629, 23.872], [4.782, 1.217, 18.713], [5.176, 8.123, 23.875], [4.855, 2.877, 22.059], [8.629, 8.233, 20.153], [8.69, 1.196, 20.252], [9.448, 7.88, 16.364], [0.665, 6.418, 18.011], [5.852, 1.345, 15.856], [6.325, 2.876, 23.452], [10.098, 9.875, 22.067], [4.788, 4.572, 18.446], [3.412, 8.106, 20.107], [7.442, 2.854, 19.842], [5.178, 1.128, 23.875], [7.571, 6.384, 21.875], [6.323, 9.875, 23.456], [8.824, 1.244, 15.832], [2.937, 5.402, 18.195], [2.41, 9.632, 16.49], [1.074, 6.376, 23.448], [2.1, 2.925, 19.716], [2.034, 9.769, 19.764], [1.015, 4.739, 20.072], [3.737, 8.126, 22.344], [6.319, 6.376, 23.456], [3.653, 4.342, 20.198], [3.374, 2.688, 17.916], [8.984, 8.127, 22.357], [6.241, 6.69, 15.752], [7.569, 9.877, 21.871], [7.094, 6.655, 19.681], [4.854, 6.378, 22.056], [10.432, 4.629, 23.877], [7.189, 8.079, 17.739], [2.373, 8.129, 23.822], [6.147, 1.25, 20.181], [10.1, 6.379, 22.063], [2.114, 6.491, 19.752], [7.442, 10.027, 19.73], [3.431, 1.227, 20.229], [3.74, 4.627, 22.34], [6.049, 10.29, 18.181], [5.379, 6.466, 18.464], [2.326, 2.878, 21.858], [6.39, 4.67, 19.806], [2.373, 4.623, 23.815], [5.021, 8.445, 18.124], [3.742, 1.126, 22.341], [8.988, 4.628, 22.355], [10.433, 1.127, 23.875], [10.102, 2.879, 22.063], [1.078, 9.873, 23.448], [8.719, 6.23, 18.518], [8.99, 1.127, 22.352], [2.373, 1.124, 23.812], [7.352, 4.255, 15.855], [9.816, 8.118, 18.435], [2.324, 6.382, 21.862], [10.431, 8.124, 23.879], [7.575, 2.882, 21.869], [1.543, 4.513, 15.856], [6.06, 2.798, 18.117], [9.016, 10.103, 18.278], [5.985, 4.975, 13.792], [0.989, 1.036, 19.612], [0.681, 3.068, 18.181], [10.275, 7.789, 14.444], [5.075, 10.374, 13.757], [8.423, 6.926, 14.408], [4.729, 4.61, 16.282], [3.531, 4.849, 11.999], [3.433, 10.127, 18.26], [7.617, 5.73, 13.043], [7.634, 7.76, 16.032], [0.951, 9.452, 17.872], [2.151, 6.233, 16.566], [1.177, 1.106, 16.471], [8.501, 10.468, 14.639], [2.448, 2.692, 15.942], [7.349, 2.422, 16.514], [7.61, 0.719, 13.339], [10.257, 1.178, 17.97], [8.689, 2.734, 18.029], [3.11, 7.805, 17.364]]}, "run_times": ["melt and quench of 2 cells with the learned potential PET-MAD, 64 runs (168 atoms): 3,478 to 8,667 s each on 4 vCPUs (AMD EPYC).", "r²SCAN relaxation, 128 runs (168 atoms): 98 to 833 s each on 16 vCPUs (AMD EPYC, Intel Xeon).", "HSE06 single point, 4 runs (168 atoms): 520 to 907 s each on 16 vCPUs (AMD EPYC, Intel Xeon)."]}